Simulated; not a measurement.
{"formula": "Fe3(PO4)2(OH)3", "space_group": "Pbcn", "property": "band gap", "method": {"name": "HSE06, without phonons or spin–orbit coupling", "program": "dft", "known_error": "In our tests on 44 magnetic insulators of 3d metals, HSE06 missed the measured gap, mostly an edge of absorption, by 0.7 eV on average, and was usually too wide."}, "notes": ["Whether the gap is direct is judged in the zone of the magnetic cell, which is twice as large as the crystal's primitive cell and folds its bands.", "Excitations within a partly filled d shell can absorb light far below this gap.", "The remaining notes are on the crystal's structure and ground state.", "r²SCAN+U can choose the wrong magnetic order, or give one to a crystal that really has none."], "structure": {"cell": {"a": 8.056, "b": 9.541, "c": 9.746}, "sites": [["Fe", "4a", 0, 0, 0], ["Fe", "8d", 0.1374, 0.4511, 0.1134], ["H", "4c", 0, 0.6521, 0.25], ["H", "8d", 0.1541, 0.1273, 0.1898], ["P", "8d", 0.2139, 0.2905, 0.395], ["O", "4c", 0, 0.5506, 0.25], ["O", "8d", 0.0864, 0.3874, 0.4706], ["O", "8d", 0.1097, 0.1586, 0.9121], ["O", "8d", 0.1508, 0.03, 0.1557], ["O", "8d", 0.1682, 0.2888, 0.2411], ["O", "8d", 0.2015, 0.1402, 0.4547]], "relaxed_in": "r²SCAN+U (U = 2.5 eV on Fe)", "starting_structure": "a calculated one from the Materials Project"}, "values": {"band_gap_eV": 3.51, "gap_type": "direct", "least_direct_gap_eV": 3.51, "sizes_of_the_largest_moments_within_atomic_spheres_μB": {"Fe": 4.05}}, "ground_state": {"method": "r²SCAN+U", "program": "dft", "energy_above_hull_meV_per_atom": 28, "band_gap_eV": 2.45, "magnetic_order": "antiferromagnetic"}, "run_times": {"this_property": ["HSE06 single point with band energies (152 atoms, 4 k-points, bands at 1 k-point, spin-polarised): 2.2 min on 32 vCPUs (AMD EPYC)."]}}